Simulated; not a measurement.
{"formula": "PtSnO4", "space_group": "I4_1md", "property": "surface energy and band edges", "of": {"face": "(1 0 1)", "terminations": ["half a plane of Sn, with O at 0.91 Å beneath it as cut", "half a plane of Sn, with O at 0.86 Å beneath it as cut"]}, "method": {"name": "r²SCAN on a slab", "program": "dft"}, "notes": ["The cut leaves half of one plane on each side, and a face that ends in a whole plane can have very different values.", "The cut breaks 13.3 Sn–O (2.03 to 2.07 Å) and 3.3 Pt–O (2.04 Å) bonds per nm², for the two new faces together.", "The slab's two sides differ, so its energy and stress are their means, and any pair of numbers is in the order of the terminations.", "The slab is bare and stoichiometric. A learned potential (PET-OMat) chose its cut.", "The values leave out spin–orbit coupling.", "The remaining notes are on the crystal's structure and ground state.", "In our tests on compounds of Rh, Ir, Pd, Pt or Au with oxygen or a halogen, the gap in r²SCAN was typically 30 to 50% narrower than HSE06's, which may itself be too wide."], "caution": "Some of these results are doubtful; see the notes after them.", "structure": {"cell": {"a": 6.564, "c": 6.4}, "sites": [["Pt", "4a", 0, 0, 0], ["Sn", "4a", 0, 0, 0.4945], ["O", "8b", 0, 0.3073, 0.0001], ["O", "8b", 0, 0.309, 0.4929]], "relaxed_in": "r²SCAN", "starting_structure": "a calculated one, made by putting other elements into a structure from the Materials Project or the Crystallography Open Database and relaxing it with the learned potential PET-OMat", "slab": {"atoms": 120, "thickness_A": 22.9, "surface_cell": {"a": 5.64, "b": 10.86, "gamma": 100.6}}}, "values": {"mean_surface_energy_J_per_m2": null, "ionisation_energy_eV": null, "electron_affinity_eV": null}, "ground_state": {"method": "r²SCAN", "program": "dft", "energy_above_hull_meV_per_atom": 18, "magnetic_order": "none"}, "notes_on_the_results": {"notes": ["As cut, the slab has an electric field inside, from a polar cut or from charge that passes between its sides, and it wasn't relaxed. Another termination of this face needn't have one. Such a field tilts a slab's levels, and makes its energy depend on its thickness. So its figures are unreliable, and none is given as a value."], "on_the_method": {"known_error": "None applies, since it gives no value."}}, "run_times": {"this_property": ["The learned potential PET-OMat, first guess at the structure, which DFT may not use (12 atoms): 11 s on 4 vCPUs (AMD EPYC).", "The learned potential PET-OMat, screening and relaxations of candidate slabs, 4 runs (at most 128 atoms): from 80 s (1 face) to 6.6 min (13 faces) on 16 vCPUs, summing to 13 min.", "r²SCAN relaxation in a fixed cell, 8 runs (cell with vacuum): from 21 s (48 atoms, 9 k-points, 6 steps) to 6.3 min (72 atoms, 28 k-points, 13 steps) on 16 vCPUs, summing to 14 min.", "r²SCAN single point, 20 runs: from 20 s (60 atoms, 16 k-points, cell with vacuum) to 7.5 min (120 atoms, 50 k-points, cell with vacuum) on 16 vCPUs, summing to 38 min.", "r²SCAN single point, 5 runs: from 9 s (12 atoms, 200 k-points) to 34 s (24 atoms, 48 k-points) on 4 vCPUs, summing to 1.8 min.", "r²SCAN single point with band energies, 3 runs (cell with vacuum): from 84 s (60 atoms, 25 k-points, bands at 38 k-points) to 7.1 min (72 atoms, 60 k-points, bands at 22 k-points) on 16 vCPUs (Intel Xeon), summing to 10 min.", "r²SCAN single point with band energies, 2 runs (12 atoms, bands at 1 k-point): 6 s (4×4×4 k-mesh) and 7 s (5×5×5 k-mesh) on 4 vCPUs (Intel Xeon).", "HSE06 single point with band energies (12 atoms, 5×5×5 k-mesh, bands at 4 k-points): 30 s on 16 vCPUs (Intel Xeon).", "HSE06 single point, 3 runs (cell with vacuum): from 42 s (36 atoms, 9 k-points) to 3.6 min (48 atoms, 16 k-points) on 16 vCPUs (Intel Xeon), summing to 7.6 min.", "Together these used 22 vCPU-hours.", "These runs were for 6 cuts of its faces together."]}}